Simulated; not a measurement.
{"formula": "LiH", "space_group": "Fm-3m", "property": "the electronic and static permittivities, Born charges and optical vibrations at Γ", "method": {"name": "the dielectric response, starting from the crystal as relaxed in B3LYP", "program": "our DFT code", "run_in": "B3LYP", "as_run": ["Our DFT code calculated the response to a field and the vibrations at Γ by perturbation theory in B3LYP, for the relaxed crystal."], "by_quantity": ["birefringence: B3LYP, of the electrons alone, at long wavelengths; in size", "refractive index: B3LYP, of the electrons alone, at long wavelengths"], "in_general": "Perturbation theory gives the electronic permittivity and, except in most magnets, the Born charges. Where it can't take the ground state's functional, another stands in. Harmonic vibrations give the ions' part. Against measurements, r²SCAN's electronic permittivity was typically 5% off (HSE06's 2%), at worst 31% high or 66% low, and the top frequency 3%. Across 120 crystals, r²SCAN's static permittivity was typically 4% off below 20, and 21% above. Our DFT code gives the electrons' response and force constants. A repeat uses VASP. Our own scripts take slopes where runs give only forces or Berry phases, impose symmetry and sum rules, find the modes, and apply Gonze and Lee's formulas."}, "notes": ["Our DFT code calculated the response to a field and the vibrations at Γ by perturbation theory in B3LYP, for the relaxed crystal."], "values": {"electronic_permittivity": 3.68, "static_permittivity": 16.3, "refractive_index": 1.917, "birefringence": 0, "lowest_optical_vibration_at_Γ_in_cm⁻¹": 538, "highest_vibration_at_Γ_without_the_longitudinal_shift_in_cm⁻¹": 538, "highest_vibration_at_Γ_with_the_longitudinal_shift_in_cm⁻¹": 1133}, "structure": {"cell": {"a": 4.003}, "sites": [["Li", "4a", 0, 0, 0], ["H", "4b", 0.5, 0.5, 0.5]], "relaxed_in": "B3LYP", "starting_structure": "a measured one, of the deuterated compound, from the Crystallography Open Database"}, "notes_on_the_results": {"notes": ["Electronic permittivity ε∞, with the ions held: 3.68. Well below the gap and above the vibrations, the mean gives a refractive index of 1.917.", "Born charges in e, as means over directions: Li +1.02, H −1.02.", "Static permittivity, with the ions free and the cell held: 16.3. The ions' part comes from the vibration at 538 cm⁻¹, whose kinetic energy is 87% H and 13% Li.", "Optical vibrations at Γ, without the longitudinal shift, in cm⁻¹: 538* (×3). Those marked * are infrared-active. With the field that a long polar wave brings, the highest frequency in any direction is 1133 cm⁻¹."]}, "run_times": {"this_calculation": ["Our DFT code, B3LYP DFPT Γ-point phonons with their ground state (2 atoms, 8×8×8 k-mesh): 6 s on 16 vCPUs (Intel Xeon).", "Our DFT code, B3LYP single point (2 atoms, 5×5×5 k-mesh): 1 s on 16 vCPUs (Intel Xeon).", "Our DFT code, B3LYP DFPT permittivity and Born charges with their ground state, 2 runs (2 atoms): 2 s (5×5×5 k-mesh) and 6 s (8×8×8 k-mesh) on 16 vCPUs (Intel Xeon).", "Together these used 4.0 vCPU-minutes."]}}